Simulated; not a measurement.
{"formula": "C8H19N2O2PS2", "space_group": "P-1", "property": "relaxed structure and formation energy", "method": {"name": "r²SCAN+rVV10", "program": "dft", "known_error": "On molecular and organic crystals with hydrogen in our tests, none with a Hubbard U, it put 14 formation energies 0.1 eV per atom below their measured enthalpies, and made volumes 5% too small, on average. Its competing phases and elements may have used any of our builds. Put on one zero, their energies agreed within 0.13 meV per atom in nine of ten, but about one magnetic run in fifty ended in another state."}, "notes": ["The hull is built from a list of measured and predicted phases of these elements, in the same method. Most of those were relaxed by a learned potential and then loosely by DFT, which in a few left the potential's cell as it was.", "The formation energy leaves out zero-point energy, which matters with so much hydrogen, and in our tests those of compounds rich in N–H bonds lay 0.06 to 0.19 eV per atom below their measured enthalpies.", "The cohesive energy is relative to free atoms, and not to free molecules.", "An organic compound can lie far above the hull and still keep, since its bonds change only over high barriers.", "The groups are judged by their atoms' distances, and leave out bonds to metals.", "A label such as C1 counts that element's sites, in the structure's order.", "Our list of phases has no other structure of this formula, so none was compared.", "In a crystal of molecules, the gap in r²SCAN+rVV10 was typically 35 to 45% narrower than by G₀W₀ in our tests."], "structure": {"cell": {"a": 7.188, "b": 9.75, "c": 9.916, "alpha": 80.1, "beta": 77.78, "gamma": 70.95}, "sites": [["C", "2i", 0.0487, 0.4774, 0.1944], ["C", "2i", 0.142, -0.0031, 0.3304], ["C", "2i", 0.1363, 0.8469, 0.3158], ["C", "2i", 0.1539, 0.45, 0.7265], ["C", "2i", 0.2066, 0.5384, 0.5918], ["C", "2i", 0.3406, 0.7366, 0.2953], ["C", "2i", 0.3875, 0.6891, 0.9118], ["C", "2i", 0.3874, 0.8955, 0.7311], ["H", "2i", -0.0064, 0.0766, 0.3373], ["H", "2i", 0.0394, 0.8092, 0.405], ["H", "2i", 0.0514, 0.3715, 0.1703], ["H", "2i", 0.0816, 0.5425, 0.0964], ["H", "2i", 0.0874, 0.5681, 0.5299], ["H", "2i", 0.1646, 0.4579, 0.2571], ["H", "2i", 0.2011, -0.0082, 0.4247], ["H", "2i", 0.2263, 0.6384, 0.6137], ["H", "2i", 0.2403, 0.0339, 0.2425], ["H", "2i", 0.2687, 0.4244, 0.7916], ["H", "2i", 0.2532, 0.9136, 0.9317], ["H", "2i", 0.2993, 0.6769, 1.0142], ["H", "2i", 0.3317, 0.6286, 0.2874], ["H", "2i", 0.345, 0.4777, 0.5312], ["H", "2i", 0.3809, 0.0812, 0.599], ["H", "2i", 0.36, 0.6247, 0.8427], ["H", "2i", 0.414, 0.7293, 0.3832], ["H", "2i", 0.4306, 0.7721, 0.2007], ["H", "2i", 0.4538, 0.35, 0.0804], ["P", "2i", 0.1589, 0.17, 0.7961], ["O", "2i", 0.0509, 0.8552, 0.1899], ["O", "2i", 0.159, 0.3091, 0.688], ["N", "2i", 0.3217, 0.0439, 0.6971], ["N", "2i", 0.3274, 0.8425, 0.8602], ["S", "2i", 0.2187, 0.1658, 0.9771], ["S", "2i", 0.4631, 0.2128, 0.3894]], "relaxed_in": "r²SCAN+rVV10", "before_relaxation": {"source": "a measured one from the Crystallography Open Database", "space_group": "P-1", "cell": {"a": 7.408, "b": 9.751, "c": 10.26, "alpha": 80.83, "beta": 76.35, "gamma": 70.63}, "sites": [["C", "2i", 0.0619, 0.4706, 0.2036], ["C", "2i", 0.1354, 0.0028, 0.3205], ["C", "2i", 0.1353, 0.8502, 0.3112], ["C", "2i", 0.1414, 0.4537, 0.7249], ["C", "2i", 0.2039, 0.5371, 0.5947], ["C", "2i", 0.3363, 0.7411, 0.2904], ["C", "2i", 0.3781, 0.6947, 0.8995], ["C", "2i", 0.3791, 0.899, 0.7251], ["H", "2i", 0.0016, 0.0691, 0.3301], ["H", "2i", 0.0524, 0.8181, 0.3944], ["H", "2i", 0.0663, 0.3767, 0.178], ["H", "2i", 0.098, 0.5317, 0.1226], ["H", "2i", 0.1069, 0.558, 0.5379], ["H", "2i", 0.1536, 0.454, 0.2636], ["H", "2i", 0.1888, 0.0041, 0.3989], ["H", "2i", 0.2149, 0.629, 0.614], ["H", "2i", 0.216, 0.0344, 0.2386], ["H", "2i", 0.2354, 0.4385, 0.7855], ["H", "2i", 0.256, 0.907, 0.908], ["H", "2i", 0.2896, 0.6796, 0.9842], ["H", "2i", 0.3265, 0.6446, 0.2845], ["H", "2i", 0.3307, 0.4785, 0.5475], ["H", "2i", 0.355, 0.077, 0.623], ["H", "2i", 0.3719, 0.6356, 0.8328], ["H", "2i", 0.3975, 0.7371, 0.3664], ["H", "2i", 0.4158, 0.7707, 0.2068], ["H", "2i", 0.4882, 0.3345, 0.085], ["P", "2i", 0.1498, 0.174, 0.7915], ["O", "2i", 0.0534, 0.8518, 0.1923], ["O", "2i", 0.1498, 0.3116, 0.688], ["N", "2i", 0.3119, 0.0475, 0.6941], ["N", "2i", 0.3202, 0.8478, 0.8499], ["S", "2i", 0.2033, 0.1731, 0.9656], ["S", "2i", 0.4719, 0.2088, 0.394]]}}, "values": {"formation_energy_eV_per_atom": -0.326, "energy_above_hull_meV_per_atom": 116, "cohesive_energy_eV_per_atom": 4.18, "band_gap_eV": 4.05, "gap_is_direct": false, "least_direct_gap_eV": 4.07, "density_g_per_cm3": 1.41, "volume_Å3_per_atom": 9.38, "magnetic_order": "none", "covalent_groups_of_non_metals_per_formula_unit": {"C8H19N2O2PS2": 1}, "dimensions_of_bonding": 0, "is_polar": false, "nearest_neighbours_Å": {"H–N": 1.02, "C–H": 1.09, "C–N": 1.33, "C–O": 1.48, "P–O": 1.58, "C–S": 1.69, "P–S": 1.92}, "neighbours": {"C1, C2, C5 and C6": "3 H at 1.09 Å and 1 C at 1.51 Å", "C3 and C4": "1 H at 1.09 Å, 1 O at 1.48 Å and 2 C at 1.51 Å", "C7": "3 H at 1.09 Å and 1 N at 1.45 Å", "C8": "2 N at 1.33 and 1.37 Å (118° apart) and 1 S at 1.69 Å", "H1, H2, H3, H4, H5, H6, H7, H8, H9, H10, H12, H13, H14, H16, H17, H18 and H19": "1 C at 1.09 Å", "H11 and H15": "1 N at 1.02 to 1.03 Å, facing 1 S at 2.32 to 2.50 Å (N–H···S 140 to 168°)", "P": "2 O at 1.58 Å, 1 N at 1.68 Å and 1 S at 1.92 Å", "O1 and O2": "1 C at 1.48 Å and 1 P at 1.58 Å (C–O–P 120 to 123°)", "N1": "1 H at 1.03 Å, 1 C at 1.37 Å and 1 P at 1.68 Å (C–N–P 128°)", "N2": "1 H at 1.02 Å and 2 C at 1.33 and 1.45 Å (C–N–C 124°)", "S1": "1 P at 1.92 Å", "S2": "1 C at 1.69 Å"}, "lowest_mixture_of_other_formulas": [{"formula": "CH4", "space_group": "I-43m", "share_of_atoms": 0.392, "formation_energy_eV_per_atom": -0.258, "structure_is_from": "the Materials Project"}, {"formula": "(NH4)7(HPO4)2(PO4)", "space_group": "P2_1", "share_of_atoms": 0.255, "formation_energy_eV_per_atom": -1.047, "structure_is_from": "the Materials Project"}, {"formula": "C", "share_of_atoms": 0.157}, {"formula": "(NH4)2P2S6", "space_group": "I222", "share_of_atoms": 0.132, "formation_energy_eV_per_atom": -0.406, "structure_is_from": "our own calculations"}, {"formula": "(NH4)2S5", "space_group": "P2_1/c", "share_of_atoms": 0.037, "formation_energy_eV_per_atom": -0.3, "structure_is_from": "the Materials Project"}, {"formula": "(NH4)2S", "space_group": "Fm-3m", "share_of_atoms": 0.027, "formation_energy_eV_per_atom": -0.377, "structure_is_from": "OQMD"}], "energy_above_that_mixture_meV_per_atom": 116}, "measured": ["Measured at 173 K: a = 7.408 Å, b = 9.751 Å, c = 10.260 Å, α = 80.83°, β = 76.35° and γ = 70.63° (Babashkina et al., Dalton transactions, 2011; COD 7015235). The relaxed volume is 5.7% smaller. In the measured cell, the relaxed fractional coordinates put every atom but H within 0.18 Å of its measured place, and every H within 0.33 Å. A measured place of H is often rough, above all where it was found with X-rays, which hardly see H and put it too near the atom that it is bonded to."], "notes_on_the_results": {"notes": ["DFT reaches this structure both by itself and after a learned potential has taken the relaxation's first steps. No distortion of lower symmetry was looked for, except any that an order of spins or orbitals brings, so the crystal may be unstable against one.", "Its volume ends 6% smaller than in the measured structure from which it began. The calculation leaves out thermal and zero-point expansion.", "The strongest bonds, judged by their lengths, form separate C₈H₁₉PO₂N₂S₂ groups, and the shortest contact between those is H–H at 2.29 Å. Between atoms other than H it is N–S at 3.33 Å.", "The formation energy is relative to graphite, H₂ molecules, black P (measured enthalpies usually start from red P or else from white P, which lies higher), O₂ molecules, N₂ molecules and orthorhombic S₈.", "No moments survive from a start with parallel spins.", "The band gap is indirect, from the zone-boundary point k = (0.5, 0.5, 0) to a point near k = (0.32, 0.16, 0.33). The least direct gap lies at a point near k = (0.32, 0.16, 0.35). Here k is in the reciprocal axes of the conventional cell."]}, "run_times": {"relaxation_and_ground_state": ["The learned potential PET-MAD, first guess at the structure, which DFT may not use (68 atoms): 46 s on 4 vCPUs (AMD EPYC).", "r²SCAN+rVV10 single point, 2 runs (68 atoms, spin-polarised): 10 s (12 k-points) and 11 s (18 k-points) on 16 vCPUs (AMD EPYC).", "r²SCAN+rVV10 relaxation, 4 runs (68 atoms): from 16 s (18 k-points, 2 steps) to 66 s (12 k-points, 11 steps) on 16 vCPUs, summing to 2.5 min.", "r²SCAN+rVV10 single point with band energies, 3 runs (68 atoms, 18 k-points): from 13 s (bands at 15 k-points) to 44 s (bands at 82 k-points) on 16 vCPUs, summing to 95 s.", "Together these used 74 vCPU-minutes."]}}